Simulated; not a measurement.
{"formula": "Tb2PtAl6Si4", "space_group": "R-3m", "property": "phonon-limited electrical resistivity", "method": {"name": "Harmonic phonons and their coupling to the electrons by linear response in r²SCAN, without spin–orbit coupling, and then the Boltzmann equation, whose result our own script scales to the converged plasma energy", "program": "our DFT code", "known_error": "In our tests it gave 0.35 to 1.6 times the measured resistivities of 37 compounds, and typically 0.85 times, but no crystal in those tests has 4f moments."}, "notes": ["The mesh of phonons stands for a supercell 17 Å wide. The electrons' smearing of 0.4 eV, with which the phonons were calculated, can hide a weak charge-density wave. For the sums over the Fermi surface, the phonons and their coupling were interpolated onto a much denser mesh.", "The resistivity that is given without an axis is the inverse of the conductivity's mean over directions, the mean free path is a mean too, and the plasma energy a root mean square.", "The 4f moments of Tb, which would scatter the carriers too, are left out. Spin–orbit coupling is left out, which may matter with Pt.", "In our tests on 20 superconductors, λ in r²SCAN was typically 1.5 times the value inferred from experiment.", "The remaining notes are on the crystal's structure and ground state.", "Tb is calculated as trivalent, with its 4f electrons held in the core, so their moment and levels are left out. Its PAW file is pslibrary's, regenerated with an added f projector that was set by agreement with VASP.", "The ground state's values with spin–orbit coupling are our DFT code's without it, plus the changes that VASP finds in r²SCAN, since our DFT code can't add it with our PAW files that hold 4f electrons in the core."], "caution": "Some of these results are doubtful; see the notes after them.", "values": {"resistivity_300K_microohm_cm": 16, "resistivity_by_axis_300K_microohm_cm": {"a": 12, "c": 57}, "resistivity_rise_300K_percent_per_K": 0.39, "resistivity_77K_microohm_cm": 1.9, "resistivity_of_8nm_wire_along_best_of_three_axes_300K_microohm_cm": 26, "current_weighted_mean_free_path_300K_nm": 16, "drude_lifetime_300K_fs": 19, "electronic_thermal_conductivity_by_wiedemann_franz_300K_W_per_m_K": 46, "plasma_energy_eV": 4.0, "plasma_energy_by_axis_eV": {"a": 4.7, "c": 2.1}, "root_mean_square_fermi_speed_1e6_m_per_s": 0.75, "states_of_both_spins_at_fermi_level_per_eV_per_atom": 0.21, "electron_phonon_coupling_lambda": 0.23, "transport_electron_phonon_coupling": 0.23, "phonon_energy_below_which_half_of_the_transport_coupling_lies_meV": 22, "phonon_energy_below_which_half_of_the_resistivity_at_77K_lies_meV": 13}, "structure": {"cell": {"a": 4.15, "c": 50.931}, "sites": [["Tb", "6c", 0, 0, 0.4336], ["Pt", "3a", 0, 0, 0], ["Al", "6c", 0, 0, 0.0496], ["Al", "6c", 0, 0, 0.1848], ["Al", "6c", 0, 0, 0.3183], ["Si", "6c", 0, 0, 0.1352], ["Si", "6c", 0, 0, 0.2665]], "relaxed_in": "r²SCAN", "starting_structure": "a measured one from the Crystallography Open Database"}, "ground_state": {"method": "r²SCAN", "program": "our DFT code", "energy_above_hull_meV_per_atom": 0, "magnetic_order_without_4f_moments": "none"}, "notes_on_the_results": {"notes": ["In μΩ cm, the resistivity is 1207 times the transport coupling, λ_tr, over the square of the plasma energy in eV, times 0.91 for how fully 300 K excites the phonons, and times 1.01 for the rest: the current favours the states that scatter least, and the bands change within kT of the Fermi level. The rise with temperature and the value at 77 K are by Ziman's formula, which at 77 K lay 10 to 80% above the full Boltzmann equation in our tests.", "The wire is a square one along a, the best of three directions at right angles, whose walls scatter every electron diffusely. Wires in other directions may differ: in our two tests on cubic metals, they gave up to 7% more in NiAl, and about twice as much in ReO₃.", "The mean free path isn't scaled to the converged plasma energy, and its convergence with the mesh for the Fermi surface wasn't checked. With an eighth of the points on the mesh for the Fermi surface, the resistivity comes out within 1%, and the wire's differs by 1%. The full mesh's density of states is within 3% of the converged one. The phonons' own mesh wasn't refined. At q = (0, 0, 1.5) and q = (0.5, 0, 0.5) in the reciprocal axes of the cell that is given, where a distortion would double the primitive cell, the phonons are merely interpolated, so an instability there could be missed."]}, "run_times": {"this_property": ["Our DFT code, r²SCAN single point, 2 runs (13 atoms): 6 s (49 k-points) and 17 s (361 k-points) on 4 vCPUs (AMD EPYC).", "Our DFT code, r²SCAN relaxation (13 atoms, 196 k-points, 4 steps): 7 s on 16 vCPUs (AMD EPYC).", "Our DFT code, r²SCAN DFPT electron–phonon coupling with its ground state, Boltzmann resistivity and Eliashberg equations (13 atoms, 128 k-points, 16-point q-mesh, 3,456-point fine k- and q-mesh): 26 min on 60 vCPUs (Intel Xeon).", "Together these used 26 vCPU-hours."]}}